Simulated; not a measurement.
{"formula": "Sr4GaMoO8", "space_group": "Cmmm", "property": "a calculation that gave no result", "of": {"calculation": "magnetocrystalline anisotropy", "settings": {"functional": "r2SCAN", "self-consistent": false}}, "method": {"name": "magnetocrystalline anisotropy, for the crystal as relaxed in r²SCAN+U (U = 2.7 eV on Mo)", "program": "dft"}, "notes": ["The remaining notes are on the crystal's structure and ground state.", "The gap in r²SCAN+U may be too narrow, but a U on Mo or W can also open a gap in a crystal that is really a metal.", "r²SCAN+U can choose the wrong magnetic order, or give one to a crystal that really has none.", "A U can give moments to a compound with one d electron that really has none, as it does the metal SrVO₃, and VO₂, whose ions really pair."], "structure": {"cell": {"a": 5.487, "b": 12.633, "c": 5.554}, "sites": [["Sr", "4i", 0, 0.3515, 0], ["Sr", "4j", 0, 0.1452, 0.5], ["Ga", "2a", 0, 0, 0], ["Mo", "2c", 0.5, 0, 0.5], ["O", "4i", 0, 0.1579, 0], ["O", "4j", 0, 0.3391, 0.5], ["O", "8o", 0.2549, 0, 0.2508]], "relaxed_in": "r²SCAN+U (U = 2.7 eV on Mo)", "starting_structure": "a guess, made by putting other elements into another crystal's structure, and relaxing or resizing it with learned potentials"}, "ground_state": {"method": "r²SCAN+U", "program": "dft", "energy_above_hull_meV_per_atom": 0, "magnetic_order": "antiferromagnetic"}, "notes_on_the_results": {"notes": ["The anisotropy is not settled, since the spins' response to spin–orbit coupling could not be solved in second variation. Self-consistent runs, which don't need that response, weren't made."]}, "run_times": {"this_calculation": ["r²SCAN single point with force-theorem magnetic anisotropy, stopped by an error (28 atoms, 24 k-points, spin-polarised): 45 s on 16 vCPUs (AMD EPYC).", "r²SCAN single point (28 atoms, 24 k-points, spin-polarised): 70 s on 4 vCPUs (AMD EPYC).", "r²SCAN single point (28 atoms, 45 k-points, spin-polarised): 28 s on 16 vCPUs (AMD EPYC).", "pymatgen, Ewald sums of magnetic dipoles: 1 s on 4 vCPUs (AMD EPYC).", "Together these used 24 vCPU-minutes."]}}